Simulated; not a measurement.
{"formula": "Sr2InVO6", "space_group": "Fm-3m", "property": "orbital make-up of the electronic states", "method": {"name": "r²SCAN, with Löwdin's projections of the states", "program": "our DFT code", "known_error": "In our tests on 61 crystals, our DFT code and VASP agreed within 0.05 eV on a centre and 1 point on a share nine times in ten, but another choice of orbitals often changes a share by 10 to 60% of itself, and typically moves a centre by 0.1 eV, or by 0.3 for an early metal's d and 0.7 for a metal's p."}, "notes": ["Our DFT code projects the states on free atoms' orbitals, made orthogonal by Löwdin's method, and our own script averages over energy, so counts and shares are approximate.", "A shell's centre is the mean energy of the middle 80% of its filled states, over all its element's atoms, and its marks are the means around their 10% and 90% points. Its count includes its share of the bonds, so a formally empty shell has one too.", "What a shell has below the lowest energy that is counted, as in the 2s bands of N, O and F, is left out, so its count can be short.", "Energies are from the valence-band top, and states are counted down to −12 eV, or −17 for In 5s. A shell may have gaps between its marks, so its centre is a mean and needn't be a level. Weight in a distant band can pull a mark far out, and the centre too.", "The shares of the highest filled and the lowest empty state are means over any states that are degenerate with them. Those within 0.3 eV can differ, since a flatter band nearby can outweigh that state.", "The rest of the states lies in shells that aren't named, such as most elements' outer s, or in no orbital, as between the atoms. Most metals' empty p shells aren't projected on, so their neighbours' counts and shares take in part of that weight.", "The empty d shell of Sr is projected on for the shares, and not for the counts.", "The d shell of Sr is wide enough to take in part of the neighbours' states, so its weight in the filled states can be too high.", "These states are calculated without spin–orbit coupling, which would split In 5p.", "The remaining notes are on the crystal's structure and ground state.", "The gap in r²SCAN is typically 20 to 30% too narrow, by our tests."], "structure": {"cell": {"a": 7.96}, "sites": [["Sr", "8c", 0.25, 0.25, 0.25], ["In", "4a", 0, 0, 0], ["V", "4b", 0.5, 0.5, 0.5], ["O", "24e", 0.2654, 0, 0]], "relaxed_in": "r²SCAN", "starting_structure": "a calculated one from the Materials Project"}, "values": {"filled_shells": {"In 5s": {"electrons_per_atom": 0.5, "centre_eV": -5.82, "lower_mark_eV": -6.1, "upper_mark_eV": -4.1}, "In 5p": {"electrons_per_atom": 0.7, "centre_eV": -3.63, "lower_mark_eV": -4.6, "upper_mark_eV": -1.2}, "V 3d": {"electrons_per_atom": 2.8, "centre_eV": -3.77, "lower_mark_eV": -5.0, "upper_mark_eV": -2.5}, "O 2p": {"electrons_per_atom": 5.0, "centre_eV": -2.12, "lower_mark_eV": -4.5, "upper_mark_eV": -0.5}}, "shares_within_0.3_eV_of_the_valence_band_top_percent": {"O 2p": 97, "Sr 4d": 1, "the rest": 1}, "shares_within_0.3_eV_of_the_conduction_band_bottom_percent": {"V 3d": 73, "O 2p": 19, "Sr 4d": 4, "In 5p": 1, "the rest": 3}, "shares_of_the_highest_filled_state_percent": {"O 2p": 99, "the rest": 1}, "shares_of_the_lowest_empty_state_percent": {"V 3d": 78, "O 2p": 12, "Sr 4d": 7, "the rest": 3}}, "ground_state": {"method": "r²SCAN", "program": "our DFT code", "energy_above_hull_meV_per_atom": 129, "magnetic_order": "none"}, "run_times": {"this_property": ["Our DFT code, r²SCAN single point with density of states, 2 runs (10 atoms, 6×6×6 k-mesh, 12×12×12 k-mesh for the density of states): 4 to 6 s each on 16 vCPUs (AMD EPYC).", "Of these, the runs added for the analysis of the shells (methods run: r²SCAN) used 96 vCPU-seconds.", "Of these, the runs added for the analysis of the band edges (methods run: r²SCAN) used 64 vCPU-seconds.", "A calculation may also rest on runs that weren't added for it."]}}